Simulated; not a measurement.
{"formula": "Sc3TiCu4", "space_group": "P4/mmm", "property": "magnetic ordering temperature, exchange couplings and magnons", "method": {"name": "r²SCAN linear response, with a classical Monte Carlo", "program": "The DFT code and UppASD 6.0.2"}, "notes": ["The spins are turned slightly, with all the electrons free to relax, and the energy is mapped on E = −Σ J e·e over pairs of unit vectors, so a positive J favours parallel spins.", "The Curie–Weiss temperature is much rougher than an ordering temperature, and can have the wrong sign where couplings compete.", "A coupling's neighbours are the number of such pairs that an atom of its first site has, on average.", "An element's sites are numbered as they come in the structure.", "The remaining notes are on the crystal's structure and ground state.", "r²SCAN can give a metal moments that are too large, or that the real one lacks, and can choose the wrong order."], "caution": "Some of these results are doubtful; see the notes after them.", "values": {"neel_temperature_K": 178, "mean_field_temperature_K": 230, "curie_weiss_temperature_K": 176, "model_keeps_the_order": true, "magnon_bandwidth_meV": 160, "mean_spins_with_what_they_induce_μB": {"Ti": 1.07}, "chief_couplings": [{"pair": "Ti–Ti", "distance_Å": 3.19, "neighbours": 4, "spins": "parallel", "J_meV": 8.7}, {"pair": "Ti–Ti", "distance_Å": 4.51, "neighbours": 4, "spins": "parallel", "J_meV": 1.6}, {"pair": "Ti–Ti", "distance_Å": 6.38, "neighbours": 4, "spins": "parallel", "J_meV": 3.9}, {"pair": "Ti–Ti", "distance_Å": 7.13, "neighbours": 8, "spins": "parallel", "J_meV": -0.9}, {"pair": "Ti–Ti", "distance_Å": 9.57, "neighbours": 4, "spins": "parallel", "J_meV": -0.6}, {"pair": "Ti–Ti", "distance_Å": 10.09, "neighbours": 8, "spins": "parallel", "J_meV": 0.6}, {"pair": "Ti–Ti", "distance_Å": 12.79, "neighbours": 2, "spins": "opposed", "J_meV": -0.8}, {"pair": "Ti–Ti", "distance_Å": 13.18, "neighbours": 8, "spins": "opposed", "J_meV": -0.5}]}, "structure": {"cell": {"a": 3.19, "c": 12.793}, "sites": [["Sc", "1a", 0, 0, 0], ["Sc", "2g", 0, 0, 0.2572], ["Ti", "1b", 0, 0, 0.5], ["Cu", "2h", 0.5, 0.5, 0.1273], ["Cu", "2h", 0.5, 0.5, 0.3896]], "relaxed_in": "r²SCAN", "starting_structure": "a calculated one from the Alexandria database"}, "ground_state": {"method": "r²SCAN", "program": "dft", "energy_above_hull_meV_per_atom": 29, "magnetic_order": "antiferromagnetic"}, "notes_on_the_results": {"notes": ["In this calculation it is a metal. The moment on Cu2 (0.10 μB) counts as induced, and not as a spin. Induced moments are by Hirshfeld's partitioning.", "All of one atom's couplings add up to: Ti +59.4 meV. In such a sum each counts as positive where it favours this order. The model fades them out between 12 and 24 Å, and each sum is of the faded ones, though the chief couplings are given whole. In the model, parallel spins lie 6.9 meV per spin above this order, with the structure held.", "In the model this order is stable against every small turn, so no spiral, canting or other order lies lower.", "Moments this small change their size as they turn, which the model leaves out, so the temperatures may be wrong by a factor of two or more.", "The magnons are from linear spin-wave theory without anisotropy, and long waves travel at 25 km/s in the fastest direction. The long waves' speed in the slowest direction couldn't be settled. But the long waves depend too much on distant couplings for that to be given as a value. The higher magnons would be broadened by the electrons' spin flips. The model holds these small moments at a fixed size, so its magnons may be far off.", "The response is on a k-mesh of 338 points, with a smearing of 0.1 eV.", "A metal's distant couplings converge slowly. In our test on 142 metals of up to 16 atoms, by the force theorem, a k-mesh 1.5 times as fine, with the couplings faded out by 36 Å, changed the mean-field temperature by a median 1%. It changed those stiffnesses and magnon speeds that we would give as values by a median 3%, and one in ten by over 14%, and it reversed the order's stability against small turns in 9 of the metals."]}, "run_times": {"this_property": ["r²SCAN single point (16 atoms, 72 k-points, spin-polarised, light settings): 19 s on 4 vCPUs (AMD EPYC).", "r²SCAN single point with exchange couplings (16 atoms, 338 k-points, spin-polarised): 25 min on 16 vCPUs (Intel Xeon).", "UppASD, classical Heisenberg Monte Carlo temperature scan with the model's ground state and spin waves (2 spins and 434 couplings per cell, supercells of some thousands of spins): 5.2 min on 2 vCPUs (AMD EPYC).", "Together these used 6.9 vCPU-hours."]}}